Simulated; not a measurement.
{"formula": "Sr2NiRhO6", "space_group": "Fm-3m", "property": "altermagnetism and spin splitting", "method": {"name": "r²SCAN+U (U = 2.4 eV on Ni)", "program": "dft", "known_error": "Its classing of a given order agreed with a second analysis for all 137 antiferromagnets in our tests, so it is as sure as the calculated order and structure."}, "notes": ["These values belong to the calculated collinear order, which may well not be the real one, and another order would have others.", "The remaining notes are on the crystal's structure and ground state.", "r²SCAN+U can choose the wrong magnetic order, or give one to a crystal that really has none."], "caution": "The crystal's structure or ground state is in some doubt; see the notes after the results.", "structure": {"cell": {"a": 7.834}, "sites": [["Sr", "8c", 0.25, 0.25, 0.25], ["Ni", "4a", 0, 0, 0], ["Rh", "4b", 0.5, 0.5, 0.5], ["O", "24e", 0.2555, 0, 0]], "relaxed_in": "r²SCAN+U (U = 2.4 eV on Ni)", "starting_structure": "a calculated one from the Open Quantum Materials Database"}, "values": {"is_altermagnet": false, "largest_spin_moment_within_a_sphere_μB": 1.7}, "ground_state": {"method": "r²SCAN+U", "program": "dft", "energy_above_hull_meV_per_atom": 6, "magnetic_order": "antiferromagnetic"}, "notes_on_the_results": {"notes": ["In the calculated order, spins are opposed in 1/6 of the Ni–Rh pairs at 3.92 Å and in 1/3 of the Ni–Ni pairs at 5.54 Å. The real crystal's pattern can be another.", "It isn't an altermagnet, since a translation takes one spin's atoms to the other's, which makes the two spins' bands the same at every k-point. None of the orders that were searched is one.", "The remaining notes are on the crystal's structure and ground state.", "In its magnetic order, a distortion strains the crystal by up to 0.3% and shifts atoms by up to 0.01 Å, which is averaged out in the structure that is given.", "The crystal has moments on Rh, which has no U, and in our tests on such compounds the gap in r²SCAN+U was typically a third of HSE06's.", "The ground state leaves out spin–orbit coupling, which is strong on Rh, and can change or remove the moments, and with them the order and any gap."]}}